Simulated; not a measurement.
{"formula": "PaPt3", "space_group": "P6_3/mmc", "property": "electric field gradients and quadrupole couplings", "method": {"name": "r²SCAN", "program": "dft", "known_error": "These runs use's own PAW data, which differ from the ground state's."}, "notes": ["The gradients are for atoms at rest. Vzz is the tensor's principal value of largest size.", "Spin–orbit coupling is left out, which can move the gradients at and beside Pa and Pt. In our tests it moved some heavy elements' by next to nothing, and Bi's in Bi₂Se₃ by over half.", "We haven't compared a gradient at Pt with measurement, so the known error doesn't cover it.", "The remaining notes are on the crystal's structure and ground state.", "Few compounds of Pa have been made, so a missing competing phase is likelier than usual.", "DFT can miss strong correlation in the 5f bands of protactinium, so the real states at the Fermi level may be quite different."], "caution": "The crystal's structure or ground state is in some doubt; see the notes after the results.", "values": {"sites": {"Pa": {"Vzz_1e21_V_per_m2": null}, "Pt": {"Vzz_1e21_V_per_m2": 24.9, "asymmetry": 0.32, "Vzz_axis": "at right angles to c (towards a neighbouring Pa)"}}}, "structure": {"cell": {"a": 5.716, "c": 5.084}, "sites": [["Pa", "2c", "1/3", "2/3", 0.25], ["Pt", "6h", 0.8347, 0.6694, 0.25]], "relaxed_in": "r²SCAN", "starting_structure": "a calculated one from the Materials Project"}, "ground_state": {"method": "r²SCAN", "program": "dft", "energy_above_hull_meV_per_atom": 0, "magnetic_order": "none"}, "notes_on_the_results": {"notes": ["In 10²¹ V/m², Vzz comes out as −37.0 (asymmetry 0.00) at Pa. That isn't given as a value, since the f shell may be partly filled, and this calculation can't be relied on for which of its orbitals are filled.", "By Löwdin's projections in the DFT code, Pt's d orbitals hold 8.86 electrons, and dxy + dx²−y² − (dxz + dyz)/2 − dz² is +0.11, with z along the axis of Vzz. These counts move charge from anions to cations, so they compare only between sites with like neighbours, and to about 0.03 electron. A positive imbalance makes Vzz more positive, but uneven p orbitals, which aren't counted, often outweigh it.", "The gradient at Pt is what is left of large parts that cancel.", "The remaining notes are on the crystal's structure and ground state.", "Only estimates put some other structures of this formula higher, so one may still be lower. They rest on stored DFT results in the DFT code's r²SCAN."]}, "run_times": {"this_property": ["r²SCAN single point with electric field gradients (8 atoms, 3,136 k-points): 54 s on 4 vCPUs (Intel Xeon).", "r²SCAN single point with electric field gradients on a coarser k-mesh as a check (8 atoms, 1,573 k-points): 92 s on 4 vCPUs (Intel Xeon).", "r²SCAN single point (8 atoms, 810 k-points): 41 s on 4 vCPUs (AMD EPYC).", "Together these used 12 vCPU-minutes."]}}